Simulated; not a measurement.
{"formula": "KTlPbSe2", "space_group": "C2/m", "property": "electric field gradients and quadrupole couplings", "method": {"name": "r²SCAN+rVV10", "program": "dft", "known_error": "In our tests on 74 crystals, 83 quadrupole couplings of various elements lay typically 10% from the measured ones, and within 25% four times in five, though small ones can be far off."}, "notes": ["The gradients are for atoms at rest. Vzz is the tensor's principal value of largest size. A coupling is the size of eQVzz/h, for the isotope's tabulated quadrupole moment Q (Stone, IAEA, INDC(NDS)-0833, 2021). A site's number counts its element's sites in the structure's order.", "Spin–orbit coupling is left out, which can move the gradients at and beside Tl and Pb. In our tests it moved some heavy elements' by next to nothing, and Bi's in Bi₂Se₃ by over half.", "We haven't compared a gradient at Tl and Pb with measurement, so the known error doesn't cover it.", "The remaining notes are on the crystal's structure and ground state.", "Without spin–orbit coupling, the gap in r²SCAN+rVV10 of a compound of Pb, Bi or Po can be far wider than the real one, as it is in PbTe and Bi₂Te₃.", "With spin–orbit coupling a gap in r²SCAN+rVV10 is usually too narrow, so it needn't be nearer the real one than the gap without."], "values": {"sites": {"K": {"Vzz_1e21_V_per_m2": 0.94, "asymmetry": 0.33, "Vzz_axis": "along b", "isotope": "39K", "quadrupole_coupling_size_MHz": 1.38, "highest_NQR_line_MHz": 0.701}, "Tl": {"Vzz_1e21_V_per_m2": -26.6, "asymmetry": 0.24}, "Pb": {"Vzz_1e21_V_per_m2": -11.5, "asymmetry": 0.71}, "Se1": {"Vzz_1e21_V_per_m2": 7.35, "asymmetry": 0.6}, "Se2": {"Vzz_1e21_V_per_m2": -10.7, "asymmetry": 0.62}}}, "structure": {"cell": {"a": 16.142, "b": 5.348, "c": 8.829, "beta": 119.44}, "sites": [["K", "4i", 0.1228, 0, 0.298], ["Tl", "4i", 0.2534, 0, 0.7962], ["Pb", "4i", 0.4413, 0, 0.249], ["Se", "4i", 0.1196, 0, 0.9235], ["Se", "4i", 0.3581, 0, 0.4616]], "relaxed_in": "r²SCAN+rVV10", "starting_structure": "a calculated one from the Alexandria database"}, "ground_state": {"method": "r²SCAN+rVV10", "program": "dft", "energy_above_hull_meV_per_atom": 73, "magnetic_order": "none"}, "run_times": {"this_property": ["r²SCAN+rVV10 single point with electric field gradients (10 atoms, 120 k-points): 18 s on 16 vCPUs (Intel Xeon)."]}}